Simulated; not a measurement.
{"formula": "SrAu5", "space_group": "F-43m", "property": "plasma frequency and Fermi velocity", "method": {"name": "r²SCAN", "program": "The DFT code and BoltzTraP2 26.3.1", "known_error": "In our tests on 28 metals, its plasma frequencies missed the measured ones by 13% in the median and were mostly too high, most of all in the magnets Fe and FeSn, at 1.7 and 2.6 times the measured."}, "notes": ["BoltzTraP2 interpolated the bands from 969 irreducible k-points. The sums over the Fermi surface are at 300 K, without spin–orbit coupling. The plasma frequency is Drude's, unscreened. All electrons are taken to have one mean free path λ, which isn't calculated. Correlations that make electrons heavier are left out."], "caution": "The crystal's structure or ground state is in some doubt; see the notes after the results.", "values": {"plasma_frequency_eV": 4.35, "rms_fermi_velocity_1e5_m_per_s": 7.76, "resistivity_times_mean_free_path_1e-16_ohm_m2": 21.3}, "structure": {"cell": {"a": 7.895}, "sites": [["Sr", "4a", 0, 0, 0], ["Au", "4c", 0.25, 0.25, 0.25], ["Au", "16e", 0.6245, 0.6245, 0.6245]], "relaxed_in": "r²SCAN", "starting_structure": "a guess, made by putting other elements into another crystal's structure, and relaxing or resizing it with learned potentials"}, "ground_state": {"method": "r²SCAN", "program": "dft", "energy_above_hull_meV_per_atom": 29, "magnetic_order": "none"}, "notes_on_the_results": {"notes": ["On their own k-mesh, these sums have 0.25 states per eV and atom at the Fermi level.", "The remaining notes are on the crystal's structure and ground state.", "The crystal lies 29 meV per atom above another structure of this formula, a measured one (COD 1510572) in space group P6/mmm."]}, "run_times": {"this_property": ["r²SCAN single point with band energies, 3 runs (6 atoms, 7×7×7 k-mesh): from 18 s (bands at 35 k-points) to 41 s (bands at 165 k-points) on 4 vCPUs (Intel Xeon), summing to 81 s.", "r²SCAN single point with band energies, 6 runs (6 atoms, 7×7×7 k-mesh): from 14 s (bands at 364 k-points) to 34 s (bands at 320 k-points) on 16 vCPUs (Intel Xeon), summing to 2.4 min.", "BoltzTraP2, band interpolation and Boltzmann transport, 5 runs (6 atoms, 3 bands): from 7 s (35 irreducible k-points) to 21 s (969 irreducible k-points) on 4 vCPUs (AMD EPYC), summing to 58 s.", "Together these used 47 vCPU-minutes."]}}